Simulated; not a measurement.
{"formula": "Ba2Y2O5", "space_group": "C2/m", "property": "point defect", "of": {"defect": "Mn on Y's site"}, "method": {"name": "r²SCAN supercell at one k-point, searched from several starting structures in PBEsol, relaxed in VASP, given its energies by single points in our DFT code, corrected for its size, and set against HSE06's band edges", "program": "VASP 6.6.1 for the supercells' structures, with our DFT code for their energies, our DFT code for the band edges and the permittivity, and pydefect 0.10.1 for the correction", "known_error": "Twenty-nine levels of Ti to Cu, nearly all in tetrahedral semiconductors, were 0.2 eV from measured ones on average, but both in gaps of over 3.5 eV were 0.8 too high; formation energies were 0.5 eV off for Schottky and Frenkel pairs, nearly all in halides, and a like calculation of neutral oxygen vacancies was 0.8 eV off. All those tests but the oxygen vacancies' had VASP's energies for the supercells, and not our DFT code's. The cells weren't relaxed again in our DFT code, which would usually change the energies only slightly. A capture's relaxation and emission peak are more sensitive to that."}, "notes": ["Charges from +4 to −2 were calculated, in a supercell of 72 atoms whose images lie 11.1 Å apart. There, at one mean-value k-point, away from Γ, VASP relaxed 47 defect structures with PBEsol, and then, with r²SCAN, the best at each charge that the defect held. A relaxation stops, often at its first step in the second functional, once it is predicted to gain under 4 meV more in the first or 8 meV in the second, and that gain is counted. One that runs out of steps may have up to 50 meV left. The size correction (after Kumagai and Oba) uses a static permittivity of 13.9 to 19.9 by axis.", "The remaining notes are on the crystal's structure and ground state.", "The gap in r²SCAN is typically 20 to 30% too narrow, by our tests."], "caution": "Some of these results are doubtful; see the notes after them.", "values": {"host_band_gap_eV": 4.35, "stable_charges": [2, 1, 0, -1], "further_charges_may_be_stable": true, "transition_levels": [{"charges": "+2/+1", "above_valence_band_eV": 1.16, "below_conduction_band_eV": 3.19}, {"charges": "+1/0", "above_valence_band_eV": 1.85, "below_conduction_band_eV": 2.49}, {"charges": "0/-1", "above_valence_band_eV": 2.46, "below_conduction_band_eV": 1.89}], "formation_energy_with_fermi_level_at_valence_band_top_eV": {"+2": -1.13, "+1": 0.03, "0": 1.89, "-1": 4.35}, "formation_energy_with_fermi_level_in_mid_gap_eV": 1.89, "growth_for_these_energies": {"favours_the_defect": "most", "chemical_potentials_from_elements_at_0_K_eV": {"Mn": -0.2, "Y": -3.63}, "in_equilibrium_with": ["the phases into which the crystal would decompose, in its place", "solid BaO from the Materials Project", "solid BaY₂O₄ from the Materials Project", "solid Ba₄Mn₂O₇ (structure by analogy)"]}, "unpaired_electrons": {"+2": 2, "+1": 3, "0": 4, "-1": 5}, "capture_of_a_carrier": {"charge_before": -1, "captures": "hole", "zero_phonon_line_eV": 2.46, "relaxation_energy_eV": null, "mean_phonon_energy_meV": null, "huang_rhys_factor": null, "classical_barrier_to_nonradiative_capture_eV": null, "emission_peak_if_radiative_eV": null, "emission_width_at_300_K_eV": null}}, "structure": {"cell": {"a": 12.346, "b": 4.299, "c": 7.082, "beta": 123.71}, "sites": [["Ba", "4i", 0.3702, 0, 0.0214], ["Y", "4i", 0.1125, 0, 0.4132], ["O", "2a", 0, 0, 0], ["O", "4i", 0.1133, 0, 0.7265], ["O", "4i", 0.3442, 0, 0.6188]], "relaxed_in": "r²SCAN", "starting_structure": "a calculated one from the Alexandria database"}, "ground_state": {"method": "r²SCAN", "program": "our DFT code", "energy_above_hull_meV_per_atom": 56, "magnetic_order": "none"}, "notes_on_the_results": {"notes": ["Aligned by the mean electrostatic potential, HSE06's valence-band top lies 0.74 eV below r²SCAN's, and its conduction-band bottom 0.34 eV above r²SCAN's, whose gap is 3.28 eV with the supercell's settings. Unless it is said below, a deep level stays put while those edges move, so its depth changes by that edge's shift.", "The formation energies and levels are from single points in our DFT code with r²SCAN, at the same k-point, on the structures that VASP relaxed: the perfect cell's and the defect's at charges of +4, +2, +1, 0 and −1. The elements' energies are our DFT code's too, as the chemical potentials are. The structures, the spins, the orbitals that decide which states count and the relaxation that follows a capture are VASP's. So are r²SCAN's own gap and band edges above, and the energy by which the perfect crystal traps a carrier, which therefore compares only roughly with the energies here. Any other structure's energy is VASP's, plus the two codes' difference at the nearest of those charges.", "At a charge of +2, with two unpaired electrons and 92% of the atoms' spin on one Mn, it has 5 O at 1.70 to 1.98 Å, where Y had 6 O at 2.21 to 2.45 Å (of which 1 O is now 3.34 Å away), and lies 0.5 Å off the site, and 2 O atoms have moved 0.8 Å towards the defect's site. At a charge of +1, with three unpaired electrons and 96% of the atoms' spin on one Mn, it has 5 O at 1.83 to 2.00 Å, where Y had 6 O at 2.21 to 2.45 Å (of which 1 O is now 3.25 Å away), and lies 0.5 Å off the site. At a charge of 0, with four unpaired electrons and 97% of the atoms' spin on one Mn, it has 5 O at 1.94 to 2.54 Å, where Y had 6 O at 2.21 to 2.45 Å (of which 1 O is now 2.77 Å away). At a charge of −1, with five unpaired electrons and 95% of the atoms' spin on one Mn, it has 4 O at 2.05 to 2.17 Å, where Y had 6 O at 2.21 to 2.45 Å (of which 2 O are now 2.99 to 3.03 Å away), and lies 0.4 Å off the site.", "These energies put the crystal 56 meV per atom above its competing phases of other formulas, so it is taken as level with them, which narrows the chemical potentials' range or fixes them.", "At a charge of −1 the defect can capture a hole from the valence-band top, which frees 2.46 eV. The energy that the atoms then give to phonons is uncertain, since before they move the captured carrier may lie partly in a band, so it isn't given, and nor is what follows from it. Any error in HSE06's gap passes into these energies. Transitions within Mn's own d or f shells weren't calculated. The hole is taken from its band's edge, though by this method it first traps itself in this crystal, by 0.54 eV, which would lower the zero-phonon line by as much.", "At a charge of +4 and +2 at least one starting structure didn't settle, or rearranged the whole cell, and is left out. Where Mn has a partly filled d or f shell, its levels are less sure, since r²SCAN misplaces such a shell. At a charge of +4 a state with four unpaired electrons lay lowest in PBEsol, but had some of its charge in a band. So the one that was kept, with no unpaired electrons, may be an excited state, and that charge more stable than it seems.", "With the Fermi level at the valence-band top, the formation energy is −0.12 eV at a charge of +4. By these runs that charge is never stable, and in a larger cell the defect may not keep it.", "O₂ is taken as no richer than at 1000 K and 1 bar, and all else is at 0 K. With the Fermi level less than 0.56 eV above the valence-band top its energy is below zero, so it would form until it had pushed the Fermi level back. No growth is in equilibrium with so unstable a crystal. Its own atoms' chemical potentials are on average 0.06 eV higher than those that are used, and one element's may be many times that, which would shift the formation energies, but not the levels.", "Only the nearest neighbours are listed, so longer bonds may be left out. HSE06 often makes so wide a gap too narrow, by a few tenths of an eV or, in the widest, by over 2 eV, so levels may lie further from one edge or both than is given, and one just inside the true gap may be missed. The edges' error also passes into the formation energies of charged states, and of those with a shallow or localised carrier.", "The remaining notes are on the crystal's structure and ground state.", "Another structure of this formula, one built by analogy in space group Pbam, lies 5 meV per atom below the crystal."]}, "run_times": {"this_property": ["Our DFT code, r²SCAN single point, 7 runs: from 7 s (9 atoms, 72 k-points) to 2.2 min (72 atoms, 1 k-point, spin-polarised, charged cell) on 4 vCPUs (Intel Xeon), summing to 7.5 min.", "Our DFT code, HSE06 single point with band energies (9 atoms, 36 k-points, bands at 3 k-points): 29 s on 16 vCPUs (AMD EPYC).", "Our DFT code, r²SCAN single point with band energies (9 atoms, 135 k-points, bands at 4 k-points): 6 s on 4 vCPUs (AMD EPYC 9R45).", "Our DFT code, r²SCAN DFPT Γ-point phonons, permittivity and Born charges with their ground state (9 atoms, 72 k-points, further k-points of its own for the field's response): 19 s on 16 vCPUs (AMD EPYC).", "pydefect, finite-size charge corrections, 45 runs: 2 to 4 s each on 4 vCPUs, summing to 2.2 min.", "Its runs, timed or not, include those on the perfect crystal, and any on an element, but not those behind its hull of competing phases."]}}